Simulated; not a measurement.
{"formula": "BaCaCo2F8", "space_group": "P-1", "property": "surface energy and band edges", "of": {"face": "(0 1 -1)", "termination": "F, with half a plane of Ba at 0.10 Å and CoF at 1.08 Å beneath it as cut"}, "method": {"name": "r²SCAN+U (U = 2.3 eV on Co) on a slab", "program": "dft"}, "notes": ["The cut isn't flat, but goes round some atoms.", "The cut breaks 9.6 Ba–F (2.55 to 2.92 Å), 4.8 Ca–F (2.29 Å) and 4.8 Co–F (2.13 Å) bonds per nm², for the two new faces together.", "The slab is bare and stoichiometric. A learned potential (PET-OMat) chose its cut and starting positions, from which r²SCAN+U relaxed it, with its middle held.", "The remaining notes are on the crystal's structure and ground state.", "In our tests on five chlorides and bromides, the gap in r²SCAN with a U was up to 1.5 eV too narrow. We have tested no fluoride, whose gap may be several eV too narrow.", "r²SCAN+U can choose the wrong magnetic order, or give one to a crystal that really has none."], "caution": "Some of these results are doubtful; see the notes after them.", "values": {"surface_energy_J_per_m2": null, "ionisation_energy_eV": null, "electron_affinity_eV": null}, "structure": {"cell": {"a": 4.018, "b": 5.278, "c": 8.448, "alpha": 84.27, "beta": 89.78, "gamma": 82.49}, "sites": [["Ba", "1a", 0, 0, 0], ["Ca", "1b", 0, 0, 0.5], ["Co", "2i", 0.4321, 0.4559, 0.6911], ["F", "2i", 0.0641, 0.701, 0.3106], ["F", "2i", 0.121, 0.7631, 0.7399], ["F", "2i", 0.4461, 0.2611, 0.4898], ["F", "2i", 0.447, 0.2822, 0.9082]], "relaxed_in": "r²SCAN+U (U = 2.3 eV on Co)", "starting_structure": "a calculated one from the Alexandria database", "slab": {"atoms": 120, "thickness_A": 21.2, "surface_cell": {"a": 8.04, "b": 10.88, "gamma": 107.6}}}, "ground_state": {"method": "r²SCAN+U", "program": "dft", "energy_above_hull_meV_per_atom": 82, "magnetic_order": "antiferromagnetic"}, "notes_on_the_results": {"notes": ["More than 3.5 Å below the face, neighbouring atoms move 0.6 Å against each other as the slab relaxes, so it may no longer be a piece of this crystal. So its figures are unreliable, and none is given as a value.", "In the slab's middle, the orbitals that have a U started from the crystal's own filling. Near its faces they went on from a thinner slab's, which had started from that too. The free atoms were slightly shaken. Some or all of the outer Co ions ended in another filling than the crystal's. The outer ions' other fillings weren't searched, and one may lie lower."], "on_the_method": {"known_error": "None applies, since it gives no value."}}, "run_times": {"this_property": ["The learned potential PET-OMat, first guess at the structure, which DFT may not use (24 atoms): 13 s on 4 vCPUs (AMD EPYC).", "The learned potential PET-OMat, screening and relaxations of candidate slabs, 4 runs: from 94 s (at most 96 atoms, 1 face) to 11 min (at most 96 atoms, 12 faces) on 16 vCPUs, summing to 20 min.", "r²SCAN+U relaxation in a fixed cell, 10 runs (spin-polarised): from 50 s (24 atoms, 42 k-points, 5 steps) to 19 min (144 atoms, 4 k-points, cell with vacuum, 12 steps) on 16 vCPUs (Intel Xeon), summing to 67 min.", "r²SCAN+U single point, 11 runs (spin-polarised): from 16 s (24 atoms, 36 k-points) to 7.6 min (144 atoms, 6 k-points, cell with vacuum) on 16 vCPUs (Intel Xeon), summing to 26 min.", "r²SCAN+U single point with band energies, 5 runs (spin-polarised): from 10 s (24 atoms, 24 k-points, bands at 1 k-point) to 21 min (144 atoms, 6 k-points, bands at 17 k-points, cell with vacuum) on 16 vCPUs (Intel Xeon), summing to 43 min.", "HSE06 single point with band energies (24 atoms, 18 k-points, bands at 3 k-points, spin-polarised): 98 s on 16 vCPUs (Intel Xeon).", "HSE06 single point (48 atoms, 4 k-points, spin-polarised, cell with vacuum): 80 min on 16 vCPUs (Intel Xeon).", "Together these used 63 vCPU-hours.", "These runs were for 4 cuts of its faces together."]}}